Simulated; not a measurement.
{"material": "amorphous Al₀.₉Nb₀.₁O₁.₆ on monolayer MoS₂", "family": "amorphous insulators on monolayer channels", "design": {"channel": "MoS2", "host": "Al", "guest": "Nb", "share": 0.1, "nitrogen": 0}, "what": "one periodic stack of amorphous Al₀.₉Nb₀.₁O₁.₆ and monolayer MoS₂, with two interfaces", "formula": "Al45Mo12Nb5H8O84S24", "method": "A stack is periodic, with one perfect trigonal prismatic sheet of 12 formula units between the two faces of a film of the insulator. The film was melted and quenched alone by the learned potential PET-MAD, with every mass set to 25 u, and four hydrogens on each face, which extra anions balance (two H₂O in an oxide). Restraints kept it within 21 Å, the anions apart, and each hydrogen on an anion near its face. That potential, with D3's dispersion, laid the sheet on the film and set the stack's height. Then r²SCAN+rVV10 relaxed its atoms for up to about eight steps at Γ, and r²SCAN at one other k-point lined up the sheet and the film's middle by the potentials at their atoms. The insulator's edges are medians over 6 cells of the glass alone, which PET-MAD quenched and r²SCAN relaxed. They are from PBE0 with 1/ε∞ of exact exchange, in one snapshot of PET-MAD's zero-point and 300 K vibrations. The sheet is cut from the 2H crystal, as r²SCAN+rVV10 relaxes that. Its edges are the free sheet's in HSE06, each moved as spin–orbit coupling moves r²SCAN's. The code is our DFT code, but for the crystal, the spin–orbit shifts and the glass's ε∞, which are VASP's.", "check_against_measurements": {"summary": "This method failed its check, against 20 barriers for holes by photoemission on MoS₂ and WS₂ of one or more layers. A change of insulator was 1.31 eV off (root mean square), where 0.5 was allowed and predicting no change gives 1.28. The values were 1.0 eV off, and the worst, one each of TiO₂ and ZnO, 2.5 eV. Three changes of channel on silica were 0.95 eV off, against 0.57. Six conduction edges by internal photoemission were from 0.4 eV too low to 1.4 eV too high. These figures are from before hydrogen was tethered to the anions in the melt. The channel's gap, which the barrier for electrons subtracts, is unchecked, as are the density, the permittivity and the bonds.", "properties": {}}, "caveats": ["The barriers rest on the dipoles of the film's faces, which the potential and the assumed amount of hydrogen set, and the standard errors leave that out. The potential feels no long-range field, and nothing keeps a film unpolarised. So a stack's barriers are for the film's middle, between faces whose own can differ by 2 eV. An insulator that is grown on a sheet may meet it quite differently, and its screening of the sheet's gap isn't included.", "A stack has a gap if r²SCAN gives it over 0.3 eV at its one k-point. The others are averaged in, and the mean is unsound if they are the majority.", "By our own rule, a cell is partly crystallised if its cations' strongest Bragg peak is over half a perfect crystal's. Glassy ones have 0.15 to 0.4 of it, and some lie between.", "The hybrid's gaps of these glasses can miss those of real films by about 2 eV either way. Silica's is 9.9 eV against a measured 8.9 (Afanas'ev and Stesmans, 2000).", "The quick quench leaves defects in some films, such as molecules of water, or silicon with under four anions."], "against_photoemission": "This very pair wasn't compared. In the check's Al₂O₃ on monolayer MoS₂, the insulator's conduction edge over the channel's valence edge is 0.31 eV above one group's measured value, and the barrier for holes is 0.61 eV below one group's measured value. In the check's Al₂O₃ on multilayer MoS₂, the barrier for holes is within 0.1 eV of the median of 2 series of measurements (whose values span 0.0 eV). This design may miss by another amount.", "this_stack": {"electron_barrier_ev": 3.501, "hole_barrier_ev": 1.333, "r2scan_gap_at_one_k_point_ev": 1.57}, "mean_of_all_stacks": {"electron_barrier_ev": 1.982, "hole_barrier_ev": 2.853, "percent_with_a_gap": 100.0}, "partly_crystallised": false, "strongest_bragg_peak_of_the_cations": 0.224, "closest_pair_across_without_hydrogen": {"atoms": "S–O", "angstrom": 3.04}, "hydrogens_on_no_anion": 0, "oxygens_with_two_or_more_hydrogens": 1, "quench_ps": 14.1, "structure_from_learned_potential": {"lattice_angstrom": [[11.0, 0.0, 0.0], [-5.5, 9.526, 0.0], [0.0, 0.0, 26.392]], "sites_fractional": [["Mo", 0.1629, 0.6494, 0.0579], ["S", 0.8311, 0.3171, 0.0003], ["S", 0.8327, 0.3191, 0.1182], ["Mo", 0.328, 0.9803, 0.0591], ["S", 0.9961, 0.65, 0.9994], ["S", 0.9975, 0.6507, 0.1174], ["Mo", 0.1634, 0.1499, 0.0591], ["S", 0.8302, 0.8175, 0.0001], ["S", 0.8307, 0.817, 0.1177], ["Mo", 0.3304, 0.4842, 0.0588], ["S", 0.9972, 0.1503, 0.0003], ["S", 0.9973, 0.1508, 0.1181], ["Mo", 0.4972, 0.8168, 0.0586], ["S", 0.1639, 0.4831, 0.9995], ["S", 0.164, 0.4847, 0.1175], ["Mo", 0.4976, 0.3193, 0.0595], ["S", 0.1639, 0.9837, 0.0], ["S", 0.1626, 0.9828, 0.118], ["Mo", 0.6637, 0.6505, 0.0588], ["S", 0.3305, 0.3168, 0.0003], ["S", 0.3297, 0.3178, 0.118], ["Mo", 0.8304, 0.9837, 0.0591], ["S", 0.4972, 0.6504, 0.9999], ["S", 0.4969, 0.6505, 0.1177], ["Mo", 0.6677, 0.1507, 0.0598], ["S", 0.3307, 0.8168, 0.9993], ["S", 0.328, 0.8126, 0.1168], ["Mo", 0.8305, 0.4837, 0.0588], ["S", 0.4991, 0.1497, 0.0029], ["S", 0.4976, 0.1507, 0.1172], ["Mo", 0.9968, 0.8166, 0.0586], ["S", 0.6636, 0.4837, 0.0001], ["S", 0.6649, 0.4853, 0.1181], ["Mo", 0.9976, 0.3173, 0.059], ["S", 0.6647, 0.9844, 0.0002], ["S", 0.664, 0.9827, 0.1183], ["O", 0.1436, 0.7233, 0.4516], ["Al", 0.3017, 0.5331, 0.3566], ["O", 0.1024, 0.4966, 0.6796], ["O", 0.8044, 0.6122, 0.7673], ["O", 0.6358, 0.6436, 0.686], ["Nb", 0.7259, 0.1888, 0.7788], ["O", 0.9871, 0.9571, 0.528], ["O", 0.1225, 0.7436, 0.6398], ["Al", 0.925, 0.0554, 0.7763], ["O", 0.6912, 0.8638, 0.5621], ["Al", 0.9172, 0.5316, 0.7515], ["O", 0.0953, 0.1668, 0.2699], ["O", 0.3286, 0.5357, 0.6968], ["Nb", 0.2931, 0.9247, 0.6468], ["O", 0.1505, 0.4359, 0.5875], ["Al", 0.3138, 0.5466, 0.5536], ["Al", 0.1283, 0.3016, 0.429], ["Al", 0.9213, 0.795, 0.7713], ["O", 0.567, 0.3674, 0.7112], ["O", 0.8207, 0.2333, 0.4135], ["O", 0.9555, 0.3287, 0.2856], ["O", 0.3882, 0.7574, 0.7695], ["O", 0.8629, 0.5075, 0.438], ["O", 0.4618, 0.9919, 0.495], ["Al", 0.9547, 0.3665, 0.5714], ["O", 0.3849, 0.9153, 0.3167], ["O", 0.442, 0.6458, 0.601], ["O", 0.4727, 0.2279, 0.8976], ["O", 0.4232, 0.478, 0.3459], ["O", 0.8693, 0.2522, 0.6209], ["Al", 0.6989, 0.9209, 0.3309], ["Al", 0.1842, 0.4054, 0.6543], ["Al", 0.0052, 0.6805, 0.4104], ["O", 0.6852, 0.7542, 0.3449], ["O", 0.8801, 0.3207, 0.5142], ["Al", 0.7053, 0.4922, 0.4599], ["O", 0.1544, 0.3333, 0.3594], ["O", 0.6479, 0.2741, 0.8173], ["Al", 0.9007, 0.1412, 0.6534], ["O", 0.1295, 0.8304, 0.3616], ["Al", 0.2017, 0.8324, 0.3023], ["O", 0.8398, 0.3497, 0.7424], ["O", 0.6214, 0.9666, 0.3801], ["Al", 0.2082, 0.114, 0.2889], ["O", 0.1165, 0.9586, 0.6468], ["O", 0.9166, 0.785, 0.4217], ["O", 0.4299, 0.8925, 0.5945], ["Nb", 0.6411, 0.7326, 0.8193], ["Al", 0.7451, 0.8509, 0.6942], ["Al", 0.5641, 0.296, 0.2967], ["Al", 0.4706, 0.5779, 0.6568], ["O", 0.1004, 0.4376, 0.4507], ["O", 0.2965, 0.3082, 0.4287], ["Al", 0.8145, 0.0755, 0.4116], ["Al", 0.2272, 0.6271, 0.4549], ["O", 0.1914, 0.1014, 0.3569], ["Al", 0.1168, 0.7048, 0.8177], ["O", 0.1086, 0.6225, 0.759], ["O", 0.3846, 0.2518, 0.302], ["O", 0.8908, 0.9798, 0.6326], ["O", 0.3286, 0.1194, 0.8137], ["O", 0.419, 0.1279, 0.6289], ["Al", 0.5161, 0.8728, 0.7225], ["O", 0.1413, 0.9867, 0.4558], ["Al", 0.5183, 0.036, 0.2698], ["Al", 0.2166, 0.0174, 0.7683], ["O", 0.9085, 0.5951, 0.6869], ["O", 0.331, 0.163, 0.5138], ["Nb", 0.0546, 0.5223, 0.3003], ["Al", 0.3092, 0.2918, 0.3606], ["Al", 0.2518, 0.6409, 0.7212], ["O", 0.2506, 0.762, 0.8589], ["Al", 0.4545, 0.1337, 0.4747], ["Al", 0.3898, 0.332, 0.4866], ["O", 0.2419, 0.5724, 0.3021], ["O", 0.8589, 0.1476, 0.8085], ["O", 0.5803, 0.2168, 0.2386], ["Al", 0.553, 0.8351, 0.6], ["O", 0.7455, 0.5821, 0.5154], ["O", 0.9339, 0.5151, 0.5873], ["Al", 0.4142, 0.8259, 0.833], ["O", 0.519, 0.0081, 0.8356], ["O", 0.088, 0.6833, 0.2652], ["Al", 0.3459, 0.8605, 0.5345], ["Al", 0.4812, 0.1426, 0.8372], ["O", 0.5826, 0.1587, 0.3241], ["O", 0.8691, 0.0626, 0.3438], ["Al", 0.9644, 0.9578, 0.4586], ["Al", 0.4987, 0.021, 0.3691], ["O", 0.8631, 0.7314, 0.602], ["O", 0.303, 0.6803, 0.5179], ["Al", 0.0142, 0.5611, 0.6465], ["O", 0.9959, 0.1314, 0.4398], ["O", 0.6068, 0.864, 0.6645], ["Al", 0.6378, 0.5362, 0.7373], ["O", 0.6642, 0.4688, 0.3127], ["O", 0.9457, 0.5572, 0.8273], ["Al", 0.9758, 0.7726, 0.6555], ["O", 0.6498, 0.8318, 0.7544], ["O", 0.731, 0.6794, 0.8712], ["O", 0.2205, 0.9016, 0.559], ["Al", 0.8506, 0.8785, 0.5748], ["O", 0.2029, 0.9665, 0.2612], ["O", 0.9067, 0.8385, 0.7064], ["Al", 0.6057, 0.5609, 0.3468], ["O", 0.5474, 0.324, 0.4667], ["Al", 0.9084, 0.3754, 0.4529], ["O", 0.8602, 0.8885, 0.8065], ["O", 0.6364, 0.9564, 0.272], ["O", 0.6012, 0.0571, 0.7332], ["Al", 0.046, 0.0437, 0.6826], ["O", 0.0897, 0.8419, 0.7915], ["O", 0.5469, 0.5598, 0.7885], ["O", 0.3987, 0.0674, 0.4093], ["O", 0.4033, 0.9469, 0.2191], ["O", 0.3606, 0.4473, 0.5182], ["O", 0.7819, 0.9094, 0.4405], ["O", 0.0905, 0.0716, 0.751], ["O", 0.6525, 0.4208, 0.6039], ["O", 0.862, 0.0512, 0.7137], ["O", 0.3885, 0.3948, 0.6369], ["O", 0.2921, 0.9906, 0.7133], ["O", 0.0127, 0.5575, 0.3622], ["O", 0.647, 0.5733, 0.4133], ["Nb", 0.5049, 0.3161, 0.6448], ["Al", 0.1701, 0.999, 0.5227], ["O", 0.0895, 0.2223, 0.6645], ["O", 0.3497, 0.8037, 0.684], ["Al", 0.0062, 0.2125, 0.312], ["O", 0.3382, 0.6396, 0.4067], ["O", 0.5249, 0.7649, 0.8581], ["Al", 0.2123, 0.9853, 0.3977], ["Al", 0.8011, 0.5616, 0.5729], ["Al", 0.7488, 0.7571, 0.4102], ["H", 0.429, 0.9798, 0.185], ["H", 0.2701, 0.9713, 0.2345], ["H", 0.6356, 0.9124, 0.2404], ["H", 0.5599, 0.2286, 0.2041], ["H", 0.3876, 0.2326, 0.8993], ["H", 0.8682, 0.5517, 0.8462], ["H", 0.4923, 0.2046, 0.9316], ["H", 0.7941, 0.746, 0.8957]]}, "structure_after_r2scan": {"lattice_angstrom": [[11.0, 0.0, 0.0], [-5.5, 9.526, 0.0], [0.0, 0.0, 26.392]], "sites_fractional": [["Mo", 0.1859, 0.6196, 0.0507], ["S", 0.8533, 0.286, 0.9917], ["S", 0.8533, 0.2868, 0.1103], ["Mo", 0.3522, 0.9519, 0.0509], ["S", 0.0195, 0.6198, 0.9915], ["S", 0.0193, 0.6192, 0.1101], ["Mo", 0.1854, 0.1189, 0.0516], ["S", 0.8532, 0.7869, 0.992], ["S", 0.8527, 0.7859, 0.1102], ["Mo", 0.3526, 0.454, 0.0515], ["S", 0.0196, 0.1195, 0.9921], ["S", 0.0191, 0.1196, 0.1106], ["Mo", 0.5195, 0.7865, 0.0507], ["S", 0.1862, 0.4529, 0.9918], ["S", 0.1857, 0.4537, 0.1105], ["Mo", 0.5192, 0.2865, 0.0508], ["S", 0.186, 0.953, 0.9919], ["S", 0.1859, 0.952, 0.1105], ["Mo", 0.6858, 0.6198, 0.0508], ["S", 0.3508, 0.287, 0.993], ["S", 0.3529, 0.2865, 0.1105], ["Mo", 0.8529, 0.9531, 0.0512], ["S", 0.5189, 0.6196, 0.9917], ["S", 0.5201, 0.6207, 0.1103], ["Mo", 0.6873, 0.1196, 0.0511], ["S", 0.3528, 0.7862, 0.9913], ["S", 0.3524, 0.785, 0.1098], ["Mo", 0.853, 0.4528, 0.0508], ["S", 0.5201, 0.1186, 0.9923], ["S", 0.52, 0.1201, 0.1095], ["Mo", 0.0195, 0.786, 0.051], ["S", 0.6862, 0.4532, 0.9916], ["S", 0.6862, 0.4531, 0.1099], ["Mo", 0.0198, 0.2864, 0.0512], ["S", 0.6867, 0.9531, 0.9917], ["S", 0.6859, 0.9526, 0.1104], ["O", 0.137, 0.7313, 0.4538], ["Al", 0.2933, 0.5426, 0.359], ["O", 0.0998, 0.5047, 0.6811], ["O", 0.799, 0.6187, 0.769], ["O", 0.6309, 0.6502, 0.6882], ["Nb", 0.7311, 0.1989, 0.7799], ["O", 0.9801, 0.9651, 0.5305], ["O", 0.12, 0.7523, 0.641], ["Al", 0.9224, 0.0612, 0.7798], ["O", 0.6848, 0.8687, 0.5658], ["Al", 0.9125, 0.5392, 0.7528], ["O", 0.0856, 0.1753, 0.2716], ["O", 0.3247, 0.5425, 0.7004], ["Nb", 0.2897, 0.9325, 0.6501], ["O", 0.1452, 0.4419, 0.5894], ["Al", 0.3087, 0.5563, 0.556], ["Al", 0.1201, 0.3097, 0.4311], ["Al", 0.9172, 0.801, 0.7738], ["O", 0.5607, 0.3725, 0.7138], ["O", 0.8205, 0.245, 0.4146], ["O", 0.947, 0.3366, 0.2873], ["O", 0.3827, 0.762, 0.7734], ["O", 0.8566, 0.5151, 0.4396], ["O", 0.4586, 0.0042, 0.4977], ["Al", 0.9482, 0.3712, 0.5735], ["O", 0.3746, 0.9234, 0.318], ["O", 0.4349, 0.6537, 0.6043], ["O", 0.4781, 0.2502, 0.8962], ["O", 0.4141, 0.4866, 0.348], ["O", 0.8638, 0.2553, 0.6226], ["Al", 0.6894, 0.9294, 0.333], ["Al", 0.1813, 0.4119, 0.6564], ["Al", 0.9992, 0.689, 0.4127], ["O", 0.6763, 0.7626, 0.3467], ["O", 0.8728, 0.3275, 0.5162], ["Al", 0.6993, 0.5005, 0.4616], ["O", 0.1453, 0.3418, 0.3614], ["O", 0.6476, 0.2729, 0.8206], ["Al", 0.8962, 0.1474, 0.6565], ["O", 0.1203, 0.8397, 0.3638], ["Al", 0.1913, 0.8401, 0.3045], ["O", 0.838, 0.358, 0.7423], ["O", 0.6139, 0.9781, 0.3819], ["Al", 0.1981, 0.1225, 0.2908], ["O", 0.1138, 0.9668, 0.6499], ["O", 0.9084, 0.792, 0.4241], ["O", 0.4261, 0.9022, 0.5979], ["Nb", 0.6355, 0.7362, 0.8214], ["Al", 0.7409, 0.8578, 0.6965], ["Al", 0.5526, 0.3031, 0.2971], ["Al", 0.4651, 0.5851, 0.6596], ["O", 0.0957, 0.4473, 0.4533], ["O", 0.2885, 0.3172, 0.4305], ["Al", 0.8082, 0.0844, 0.4134], ["Al", 0.2224, 0.6373, 0.4576], ["O", 0.1825, 0.1104, 0.3587], ["Al", 0.109, 0.7052, 0.8206], ["O", 0.1028, 0.6269, 0.7614], ["O", 0.3741, 0.2601, 0.3034], ["O", 0.8851, 0.9851, 0.6363], ["O", 0.3252, 0.1221, 0.8178], ["O", 0.4142, 0.1357, 0.6311], ["Al", 0.5101, 0.8774, 0.7266], ["O", 0.1334, 0.9949, 0.4578], ["Al", 0.5057, 0.041, 0.2701], ["Al", 0.2128, 0.0219, 0.772], ["O", 0.9077, 0.6054, 0.6889], ["O", 0.3234, 0.1723, 0.5151], ["Nb", 0.0473, 0.5303, 0.3018], ["Al", 0.3005, 0.3008, 0.3624], ["Al", 0.2468, 0.6464, 0.7241], ["O", 0.2381, 0.7502, 0.8631], ["Al", 0.4473, 0.1429, 0.4764], ["Al", 0.383, 0.3417, 0.4882], ["O", 0.2352, 0.5817, 0.3039], ["O", 0.8617, 0.1582, 0.8119], ["O", 0.563, 0.2207, 0.2384], ["Al", 0.5474, 0.8427, 0.6036], ["O", 0.7392, 0.588, 0.5178], ["O", 0.9278, 0.5205, 0.5898], ["Al", 0.4044, 0.8226, 0.8381], ["O", 0.5044, 0.0027, 0.8447], ["O", 0.0779, 0.6916, 0.2673], ["Al", 0.3434, 0.8725, 0.5374], ["Al", 0.4785, 0.1428, 0.8403], ["O", 0.5723, 0.1661, 0.324], ["O", 0.8606, 0.0698, 0.3454], ["Al", 0.9563, 0.9655, 0.461], ["Al", 0.49, 0.0303, 0.37], ["O", 0.8593, 0.7393, 0.6044], ["O", 0.2993, 0.6911, 0.5206], ["Al", 0.0124, 0.5701, 0.6481], ["O", 0.9889, 0.1391, 0.442], ["O", 0.6018, 0.8719, 0.6681], ["Al", 0.6318, 0.5414, 0.7393], ["O", 0.6522, 0.4764, 0.3126], ["O", 0.936, 0.5587, 0.8292], ["Al", 0.9733, 0.7815, 0.6576], ["O", 0.6452, 0.835, 0.7574], ["O", 0.7312, 0.6832, 0.8726], ["O", 0.2159, 0.9112, 0.5606], ["Al", 0.845, 0.8854, 0.5778], ["O", 0.1922, 0.9741, 0.2631], ["O", 0.9029, 0.8463, 0.7093], ["Al", 0.5967, 0.5691, 0.3482], ["O", 0.5405, 0.3329, 0.4681], ["Al", 0.9037, 0.3847, 0.4552], ["O", 0.8553, 0.8933, 0.8096], ["O", 0.6232, 0.9602, 0.2739], ["O", 0.5958, 0.0609, 0.7392], ["Al", 0.0428, 0.0507, 0.686], ["O", 0.0847, 0.8458, 0.795], ["O", 0.5415, 0.5624, 0.7913], ["O", 0.3905, 0.076, 0.4108], ["O", 0.3939, 0.9463, 0.219], ["O", 0.3577, 0.459, 0.5203], ["O", 0.7736, 0.9172, 0.4422], ["O", 0.0869, 0.077, 0.7546], ["O", 0.6476, 0.4304, 0.607], ["O", 0.8573, 0.0591, 0.7175], ["O", 0.3803, 0.4013, 0.6398], ["O", 0.2888, 0.9985, 0.7169], ["O", 0.0106, 0.5673, 0.3643], ["O", 0.6409, 0.5807, 0.4145], ["Nb", 0.4985, 0.3234, 0.6471], ["Al", 0.1636, 0.0072, 0.5246], ["O", 0.0849, 0.2285, 0.6678], ["O", 0.3451, 0.8104, 0.6876], ["Al", 0.9973, 0.2211, 0.3141], ["O", 0.3327, 0.6499, 0.409], ["O", 0.5183, 0.7627, 0.862], ["Al", 0.2037, 0.9949, 0.3996], ["Al", 0.7963, 0.5689, 0.5753], ["Al", 0.7413, 0.7649, 0.4118], ["H", 0.4205, 0.9737, 0.1845], ["H", 0.2521, 0.9761, 0.2348], ["H", 0.6047, 0.8989, 0.2453], ["H", 0.5385, 0.2311, 0.2044], ["H", 0.4068, 0.2765, 0.8923], ["H", 0.8578, 0.5544, 0.8471], ["H", 0.5611, 0.326, 0.9121], ["H", 0.814, 0.7558, 0.8889]]}, "definitions": "The barrier for holes is the channel's valence edge less the insulator's, and that for electrons is the insulator's conduction edge less the channel's. By our own rule, the glass's valence edge passes over one filled level for every 20 anions, which in oxides usually puts it 0.2 to 0.7 eV under the highest, and with nitrogen can put it further. Its conduction edge passes over up to as many empty levels that are spread over fewer than ten atoms.", "run_times": ["r²SCAN and HSE06 on the channel in our DFT code, 2 runs (3 to 12 atoms): 8 to 30 s each on 16 vCPUs (AMD EPYC, Intel Xeon).", "melt, quench and vibrations of the glass with PET-MAD, 6 runs (120 atoms): 2,654 to 5,078 s each on 4 vCPUs (AMD EPYC).", "r²SCAN relaxation of the glass in our DFT code, 6 runs (120 atoms): 116 to 517 s each on 16 vCPUs (AMD EPYC, Intel Xeon).", "levels of the glass in our DFT code, once with HSE06 and twice with dielectric-dependent PBE0, 6 runs (120 atoms): 138 to 268 s each on 16 vCPUs (AMD EPYC).", "melt and quench of the film with PET-MAD, 16 runs (142 atoms): 1,192 to 1,710 s each on 4 vCPUs (Intel Xeon).", "relaxation of the sheet on the film with PET-MAD and D3, 16 runs (178 atoms): 500 to 867 s each on 4 vCPUs (AMD EPYC).", "r²SCAN+rVV10 relaxation of the stack in our DFT code, 16 runs (178 atoms): 46 to 135 s each on 16 vCPUs (AMD EPYC, Intel Xeon)."]}